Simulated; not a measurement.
{"title": "The resistivity that dilute Nb adds to Ir", "method": "Plane-wave PAW DFT in our DFT code, at 570 eV with a Fermi–Dirac smearing of 0.1 eV. In a small cell of 64 sites, r²SCAN relaxed each defect from one or more shaken starts with no symmetry, and the lowest end was searched for lower electronic and magnetic states in each functional but LAK, which is run without spin, and only where r²SCAN finds no moment. A moment that gains under 0.01 eV is dropped. That form, and up to two within 0.2 eV of it, were then relaxed with their symmetry held in a large cell of 216 sites at the crystal's own lattice, which chose between them. The resistivity is that of a lone defect in the infinite metal, to all orders in the large cell's self-consistent potential (on 4×4×4 k-points), and is averaged over its equivalent sites and orientations. One at.% is one defect for each 100 of the crystal's atoms. PBEsol, RPBE and LAK take the same structure, scaled to their own volume of the crystal. It's the cold, dilute limit, with no phonons, clusters or Kondo effect, and with no spin–orbit coupling unless that is named.", "our tests": "In our r²SCAN tests on about ten symmetric defects in six good metals, a denser mesh or a smearing of 0.04 eV changed the resistivity by at most 2%, and a cell of half the size by at most 4% (or 5% for one very weak scatterer). On 28 impurities' places, about twice as many fresh starts of the same kinds found nothing lower by more than about 0.01 eV, but other kinds of start often did. The functionals' spread is no bound on the error. Where H, B, C, N, O, F, P, S, Cl or Ar stands for a host atom, it was also searched from farther off that site. That found a lower form or pair at about one site in five, as their records say. Other guests had that search only in a few roomy hosts. About 600 of the searched sites also had a wider search in VASP, which led to a still lower form or pair at about 4% of them, so some of the rest probably have one too.", "lab check": "This method passed its lab check on elemental metals. The main method differed from the measured residual resistivities of 67 solutes and vacancies, in 12 elemental metals, by 30% on average, where our limit for passing is 35%. The 6 vacancies were off by a factor of 1.6 on average (5 too high), and the 12 solutes in cobalt by a factor of 1.6 on average (11 too low). The worst was a magnetic solute, too low by a factor of 4.9 in r²SCAN, but within a quarter in three other functionals. The main method differed from 6 less certain values, among them Ru's only two, by a factor of 2.3 on average. We found no measurement for Rh, Ir or a compound.", "host": {"formula": "Ir", "structure": "fcc", "space group": "Fm-3m (225)", "a, b and c in r²SCAN, Å": [3.846, 3.846, 3.846]}, "defects": [{"defect": "Nb on the Ir site", "the added resistivity in the dilute limit, in µΩ·cm per at.%, as a mean over directions": {"r²SCAN": 2.53, "PBEsol": 2.4, "RPBE": 2.47, "LAK": 2.69}, "the methods' range, as % of their mean": 11, "that resistivity from the small cell, in r²SCAN": {"relaxed": 2.38, "with the host's atoms left on their sites": 2.38, "relaxed, with spin–orbit coupling": 2.93}, "the relaxed defect, in r²SCAN": {"nearest atoms' distances from it, Å (and those of their sites in the perfect crystal)": ["12 Ir at 2.72 (2.72)"], "largest move of a host atom, Å": 0.03, "swelling of the crystal at a fixed number of sites, Å³, from the stress": 2.9, "Bader charge, e": 1.64}, "search": {"starts": 1}, "doubts": ["Some of these results are doubtful; see the notes after them."], "notes_on_the_results": {"doubts": ["Spin–orbit coupling, which these values lack, raises the small cell's by 23%."]}}], "series": ["The resistivity of Nb in place of an atom in conductors for wiring", "The resistivity of foreign atoms on the Ir site of Ir"], "structures, in r²SCAN": {"crystal": {"primitive vectors, Å": [[0.0, 1.9228, 1.9228], [1.9228, 0.0, 1.9228], [1.9228, 1.9228, 0.0]], "atoms, Å": ["Ir 0 0 0"], "supercell, in primitive vectors": [[6, 0, 0], [0, 6, 0], [0, 0, 6]]}, "Nb on the Ir site": {"place in the crystal, Å": [0.0, 0.0, 0.0], "nearest atoms, from there": ["Nb 0 0 0", "Ir 1.923 1.923 0", "Ir -1.923 -1.923 0", "Ir 1.923 0 1.923", "Ir 0 -1.923 1.923", "Ir -1.923 0 -1.923", "Ir 0 1.923 -1.923", "Ir 0 1.923 1.923", "Ir -1.923 0 1.923", "Ir -1.923 1.923 0", "Ir 0 -1.923 -1.923", "Ir 1.923 0 -1.923", "Ir 1.923 -1.923 0", "Ir 0 0 3.843", "Ir 0 3.843 0", "Ir -3.843 0 0", "Ir 3.843 0 0", "Ir 0 -3.843 0", "Ir 0 0 -3.843"]}}, "run_times": ["r²SCAN relaxation of the perfect crystal in our DFT code (1 atoms): 4 s on 8 vCPUs (AMD EPYC).", "r²SCAN relaxations from several starts, without symmetry, in our DFT code (64 atoms): 783 s on 16 vCPUs (AMD EPYC).", "r²SCAN search for lower electronic states in our DFT code (64 atoms): 344 s on 16 vCPUs (AMD EPYC).", "PBEsol stresses of the perfect crystal, for its volume, in our DFT code (1 atoms): 7 s on 8 vCPUs (AMD EPYC).", "PBEsol search for lower electronic states in our DFT code (64 atoms): 151 s on 16 vCPUs (AMD EPYC).", "RPBE stresses of the perfect crystal, for its volume, in our DFT code (1 atoms): 7 s on 8 vCPUs (AMD EPYC).", "RPBE search for lower electronic states in our DFT code (64 atoms): 144 s on 16 vCPUs (AMD EPYC).", "r²SCAN relaxation in our DFT code (216 atoms): 159 s on 16 vCPUs (AMD EPYC).", "r²SCAN residual resistivity in our DFT code, 3 runs (64 to 216 atoms): 41 to 374 s each on 16 vCPUs (AMD EPYC).", "PBEsol residual resistivity in our DFT code (216 atoms): 311 s on 16 vCPUs (AMD EPYC).", "RPBE residual resistivity in our DFT code (216 atoms): 305 s on 16 vCPUs (AMD EPYC).", "LAK stresses of the perfect crystal, for its volume, in our DFT code (1 atoms): 8 s on 8 vCPUs (AMD EPYC).", "LAK residual resistivity in our DFT code (216 atoms): 353 s on 16 vCPUs (AMD EPYC).", "r²SCAN+SOC residual resistivity in our DFT code (64 atoms): 378 s on 16 vCPUs (AMD EPYC).", "r²SCAN single point on the perfect supercell in our DFT code, 2 runs (64 to 216 atoms): 8 to 52 s each on 16 vCPUs (AMD EPYC).", "PBEsol single point on the perfect supercell in our DFT code (216 atoms): 41 s on 16 vCPUs (AMD EPYC).", "RPBE single point on the perfect supercell in our DFT code (216 atoms): 55 s on 16 vCPUs (AMD EPYC).", "r²SCAN stresses of the perfect crystal, for its volume, in our DFT code (1 atoms): 6 s on 8 vCPUs (AMD EPYC)."]}